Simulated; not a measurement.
{"formula": "Hf2TiPd4As4", "space_group": "Pm", "property": "Seebeck coefficient against doping and temperature", "of": {"carriers": "electrons"}, "method": {"name": "Boltzmann equation at a constant relaxation time, on r²SCAN's bands with spin–orbit coupling", "program": "The DFT code and BoltzTraP2 26.3.1", "known_error": "In our tests on six undoped semimetals at 300 K, it had the wrong sign in four, and missed the measured coefficients by 9 to 177 μV/K. In later tests with the DFT code on ScAs and WSi₂, whose bands overlap by over 1 eV, it had the right signs, and missed their small coefficients by up to 7 μV/K. Our only test on a doped crystal whose bands overlap by over 0.1 eV in r²SCAN was Cu₃SbSe₄, which is really a semiconductor, and there it missed measured coefficients by up to 340 μV/K."}, "notes": ["BoltzTraP2 interpolated the bands from 718 k-points that symmetry leaves distinct, and misses further points near the edges by about 1 meV.", "Each mass is that of one parabolic band with as many electrons and the same conductivity or Seebeck coefficient. Those are of the electrons alone, and count the undoped crystal's own among them.", "The values without an axis are for grains of all orientations side by side. In so low a symmetry the axes are the conductivity's principal ones, which are found anew at each doping and temperature.", "While one sign of carrier conducts, the coefficient depends on how the relaxation time changes with energy, and not on its length. The second set of values has scattering in proportion to the density of states, which in doped crystals missed measurements by more, nearly always falling short, and sometimes had the wrong sign. Among undoped semimetals it had the measured sign in CoSi, NbP, NbAs, TaAs and ScAs, but on r²SCAN's bands not in Fe₂VAl.", "Doping only moves the Fermi level in the static crystal's bands, which is crude at 10²¹ per cm³. Phonon drag and polarons are left out, and whether the crystal can be so doped or so heated isn't calculated."], "caution": "Some of these results are doubtful; see the notes after them.", "structure": {"cell": {"a": 6.489, "b": 3.863, "c": 7.662, "beta": 90.76}, "sites": [["Hf", "1a", 0, 0, 0], ["Hf", "1b", 0.0871, 0.5, 0.3809], ["Ti", "1a", 0.5042, 0, 0.8724], ["Pd", "1a", 0.3988, 0, 0.259], ["Pd", "1a", 0.9094, 0, 0.6286], ["Pd", "1b", 0.1795, 0.5, 0.7508], ["Pd", "1b", 0.6928, 0.5, 0.1263], ["As", "1a", 0.3289, 0, 0.5752], ["As", "1a", 0.7995, 0, 0.3163], ["As", "1b", 0.2941, 0.5, 0.0612], ["As", "1b", 0.7616, 0.5, 0.8043]], "relaxed_in": "r²SCAN", "starting_structure": "a calculated one from the Open Quantum Materials Database"}, "values": {"net_doping_per_cm3": [1e+18, 1e+19, 1e+20, 1e+21], "seebeck_coefficient_microvolt_per_K": {"300 K": [4, 2, -11, -39], "600 K": [20, 19, 6, -51], "900 K": [29, 29, 21, -34]}, "seebeck_coefficient_with_scattering_by_density_of_states_microvolt_per_K": {"300 K": [18, 17, 15, 7], "600 K": [26, 26, 26, 24], "900 K": [33, 33, 34, 37]}, "seebeck_coefficient_by_axis_microvolt_per_K": {"best conducting": {"300 K": [3, 2, -7, -32], "600 K": [30, 29, 18, -36], "900 K": [47, 46, 40, -12]}, "second": {"300 K": [10, 7, -24, -32], "600 K": [17, 15, -3, -48], "900 K": [23, 22, 13, -40]}, "third": {"300 K": [-6, -6, -1, -75], "600 K": [-3, -4, -12, -89], "900 K": [-11, -12, -18, -74]}}, "conductivity_over_relaxation_time_1e18_per_ohm_m_s": {"300 K": [11, 11, 11, 20], "600 K": [14, 14, 14, 19], "900 K": [18, 18, 18, 19]}, "conductivity_over_relaxation_time_by_axis_1e18_per_ohm_m_s": {"best conducting": {"300 K": [17, 17, 18, 26], "600 K": [22, 22, 21, 25], "900 K": [28, 27, 27, 26]}, "second": {"300 K": [10, 10, 10, 23], "600 K": [14, 14, 14, 20], "900 K": [17, 17, 17, 19]}, "third": {"300 K": [4.9, 4.9, 5.0, 10], "600 K": [6.9, 6.9, 7.0, 11], "900 K": [9.3, 9.3, 9.3, 12]}}, "undoped_seebeck_coefficient_microvolt_per_K": {"300 K": 4, "600 K": 21, "900 K": 29}, "undoped_seebeck_coefficient_with_scattering_by_density_of_states_microvolt_per_K": {"300 K": 18, "600 K": 26, "900 K": 33}, "undoped_seebeck_coefficient_by_axis_microvolt_per_K": {"best conducting": {"300 K": 3, "600 K": 31, "900 K": 47}, "second": {"300 K": 10, "600 K": 17, "900 K": 23}, "third": {"300 K": -6, "600 K": -3, "900 K": -11}}, "undoped_conductivity_over_relaxation_time_1e18_per_ohm_m_s": {"300 K": 11, "600 K": 14, "900 K": 18}, "undoped_conductivity_over_relaxation_time_by_axis_1e18_per_ohm_m_s": {"best conducting": {"300 K": 17, "600 K": 22, "900 K": 28}, "second": {"300 K": 10, "600 K": 14, "900 K": 17}, "third": {"300 K": 4.9, "600 K": 6.9, "900 K": 9.3}}, "undoped_carriers_of_each_sign_per_cm3": {"300 K": 1.2e+20, "600 K": 2.2e+20, "900 K": 3.9e+20}, "fermi_level_above_the_conduction_band_bottom_eV": {"300 K": [0.07, 0.07, 0.09, 0.22], "600 K": [0.07, 0.07, 0.08, 0.2], "900 K": [0.06, 0.06, 0.07, 0.17]}, "conductivity_mass_in_electron_masses": {"300 K": [0.7, 0.71, 0.78, 1.4], "600 K": [1.1, 1.1, 1.1, 1.7], "900 K": [1.6, 1.6, 1.6, 2.1]}, "seebeck_mass_in_electron_masses": {"300 K": [1.1, 1.1, 1.1, 1.4], "600 K": [1.3, 1.3, 1.3, 1.4], "900 K": [1.4, 1.4, 1.4, 1.4]}, "highest_power_factor_over_relaxation_time_1e10_W_per_m_K2_s": {"300 K": 3.1, "600 K": 4.8, "900 K": 2.2}, "doping_at_that_power_factor_per_cm3": {"300 K": 9e+20, "600 K": 1e+21, "900 K": 1e+21}, "seebeck_coefficient_at_that_power_factor_microvolt_per_K": {"300 K": -40, "600 K": -51, "900 K": -34}, "overlap_of_these_bands_eV": 0.18}, "ground_state": {"method": "r²SCAN", "program": "dft", "energy_above_hull_meV_per_atom": 5, "magnetic_order": "none"}, "notes_on_the_results": {"notes": ["The undoped crystal's own electrons and holes change the coefficient by 10 μV/K or more up to 10²⁰ per cm³ at 300 K, up to 10²¹ at 600 K and up to 10²¹ at 900 K, and the second set's often at heavier doping and lower temperature too. Those values, of which some even have their sign reversed, hang on the overlap, and on giving electrons and holes the same relaxation time. r²SCAN can close a real gap. HSE06 gives these bands no gap.", "The bands have an overlap of 0.18 eV, against an overlap of 0.19 eV without spin–orbit coupling. A narrow gap or an overlap can change much with the method, and these results with it.", "Within 0.3 eV of their bottom, the conduction bands have minima at a point near k = (0.13, 0, −0.4) (2 valleys, in one spin–orbit branch). Here k is in the reciprocal axes of the conventional cell. Valleys with a barrier of under 15 meV between them count as one. Where the coupling parts the spins, a valley that is named for a point may lie beside it.", "If the real crystal has a gap, even HSE06 may leave it too narrow or closed, since the structure was relaxed without one, which can move the bonds that set it.", "The undoped values hang on the overlap, and the coefficient above all on the assumption that electrons and holes have the same relaxation time.", "The highest power factor is sought among the dopings of 10¹⁷ to 10²¹ per cm³ that give the coefficient the carriers' own sign, and leave the Fermi level within 0.5 eV of the overlap. At 600 and 900 K it is still rising at one of those limits. At 300, 600 and 900 K its coefficient is under 100 μV/K in size, so the carriers' own conduction of heat would leave a poor thermoelectric.", "The remaining notes are on the crystal's structure and ground state.", "The ground state's bands, in r²SCAN, touch or overlap only slightly, and that functional can close a real gap."]}, "run_times": {"this_property": ["r²SCAN+SOC single point with band energies, 6 runs (11 atoms, 280 k-points): from 79 s to 2.8 min (both of those: bands at 130 k-points) on 16 vCPUs, summing to 12 min.", "BoltzTraP2, band interpolation and Boltzmann transport (11 atoms, 20 bands, 718 irreducible k-points): 42 s on 4 vCPUs (AMD EPYC).", "BoltzTraP2, band interpolation and search for valleys (11 atoms, 20 bands, 718 irreducible k-points): 27 s on 4 vCPUs (AMD EPYC).", "Together these used 3.3 vCPU-hours."]}}